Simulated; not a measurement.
{"formula": "TeOF2", "space_group": "Pca2_1", "property": "relaxed structure and formation energy", "method": {"name": "r²SCAN+rVV10", "program": "our DFT code", "known_error": "On crystals of molecules or chains in our tests, it missed measured formation enthalpies by 0.07 eV per atom and volumes by 3% on average; but in 131 F-rich crystals, r²SCAN+rVV10, mostly without a U, made every volume smaller than the measured one, by 6% on average. Its competing phases and elements may have used any of our builds. Put on one zero, their energies agreed within 0.13 meV per atom in nine of ten, but about one magnetic run in fifty ended in another state."}, "notes": ["A learned potential took the relaxation's first steps, and DFT finished it. No distortion of lower symmetry was looked for, except any that an order of spins or orbitals brings, so the crystal may be unstable against one.", "The values with spin–orbit coupling rest on a further run, with no atom moved. All the others leave it out. In our tests on six compounds, our DFT code and VASP differed by 0.01 eV per atom on average in the coupling's effect on the formation energy.", "The hull is built from a list of measured and predicted phases of these elements, in the same method. Most of those were relaxed by a learned potential and then loosely by DFT, which in a few left the potential's cell as it was.", "A label such as F1 counts that element's sites, in the structure's order.", "The gap of a halide in r²SCAN+rVV10 is typically 25 to 35% too narrow, by our tests."], "structure": {"cell": {"a": 5.819, "b": 7.751, "c": 5.6}, "sites": [["Te", "4a", 0.0346, 0.1827, 0], ["O", "4a", 0.2264, 0.0908, 0.3183], ["F", "4a", 0.1, 0.727, 0.2075], ["F", "4a", 0.1692, 0.399, 0.0423]], "relaxed_in": "r²SCAN+rVV10", "before_relaxation": {"source": "a guess, made by putting other elements into another crystal's structure, and relaxing or resizing it with learned potentials", "space_group": "Pca2_1", "cell": {"a": 5.65, "b": 7.987, "c": 5.716}, "sites": [["Te", "4a", 0.0313, 0.1835, 0], ["O", "4a", 0.2262, 0.0978, 0.3102], ["F", "4a", 0.1156, 0.7179, 0.221], ["F", "4a", 0.1704, 0.3934, 0.0491]]}}, "values": {"formation_energy_eV_per_atom": -1.797, "energy_above_hull_meV_per_atom": 69, "cohesive_energy_eV_per_atom": 3.58, "band_gap_eV": 3.84, "gap_is_direct": true, "least_direct_gap_eV": 3.84, "density_g_per_cm3": 4.78, "volume_Å3_per_atom": 15.79, "magnetic_order": "none", "formation_energy_with_spin_orbit_eV_per_atom": -1.782, "band_gap_with_spin_orbit_eV": 3.76, "least_direct_gap_with_spin_orbit_eV": 3.78, "dimensions_of_bonding": 1, "is_polar": true, "nearest_neighbours_Å": {"Te–F": 1.87, "Te–O": 1.87}, "neighbours": {"Te": "2 O at 1.87 and 2.22 Å and 2 F at 1.87 and 1.95 Å", "O": "2 Te at 1.87 and 2.22 Å (134° apart)", "F1": "1 Te at 1.95 Å", "F2": "1 Te at 1.87 Å"}, "lowest_mixture_of_other_formulas": [{"formula": "Te2O3F2", "space_group": "P-1", "share_of_atoms": 0.583, "formation_energy_eV_per_atom": -1.567, "structure_is_from": "the Materials Project"}, {"formula": "TeF4", "space_group": "P2_12_12_1", "share_of_atoms": 0.417, "formation_energy_eV_per_atom": -2.272, "structure_is_from": "the Materials Project"}], "energy_above_that_mixture_meV_per_atom": 63}, "measured": ["Measured on TeOF2 (P21): volume 15.07 Å³/atom (diffraction)."], "notes_on_the_results": {"notes": ["Through its 2 O and 2 F, Te shares corners with 2 Te (Te–O–Te 134°).", "The strongest bonds, judged by their lengths, form chains, and the shortest contact between those is F–F at 2.73 Å.", "The formation energy is relative to trigonal Te, O₂ molecules and F₂ molecules.", "The crystal lies 69 meV per atom above another structure of this formula, a measured one (COD 1521091) in space group P2_1. That structure has a formation energy of −1.866 eV per atom and 14.6 Å³ per atom, and is listed with 16 atoms in its primitive cell. On its own mesh of k-points, that structure's gap is 4.8 eV in r²SCAN+rVV10.", "No moments survive from a start with parallel spins.", "The band gap is direct, at the zone-boundary point k = (0, 0.5, 0). Here k is in the reciprocal axes of the conventional cell."]}, "run_times": {"relaxation_and_ground_state": ["The learned potential PET-MAD, first guess at the structure, which DFT may not use (16 atoms): 12 s on 4 vCPUs (AMD EPYC).", "Our DFT code, r²SCAN+rVV10 single point, 2 runs (16 atoms): 10 s (24 k-points) and 22 s (36 k-points, spin-polarised) on 4 vCPUs (AMD EPYC).", "Our DFT code, r²SCAN+rVV10 relaxation, 2 runs (16 atoms): 12 s (150 k-points, 2 steps) and 20 s (36 k-points, 13 steps) on 16 vCPUs (AMD EPYC).", "Our DFT code, r²SCAN+rVV10 single point with band energies (16 atoms, 36 k-points, bands at 73 k-points): 11 s on 16 vCPUs (AMD EPYC).", "Our DFT code, r²SCAN+rVV10 single point with band energies (16 atoms, 36 k-points, bands at 4 k-points): 13 s on 4 vCPUs (AMD EPYC).", "Our DFT code, r²SCAN+rVV10+SOC single point with band energies (16 atoms, 24 k-points, bands at 12 k-points): 12 s on 16 vCPUs (AMD EPYC).", "Together these used 18 vCPU-minutes."]}}